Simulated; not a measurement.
{"material": "amorphous La₀.₈Ta₀.₂O₁.₇ on 4H-SiC", "family": "amorphous insulators on GaN and silicon carbide", "design": {"channel": "4H-SiC", "host": "La", "guest": "Ta", "share": 0.2, "nitrogen": 0}, "what": "one periodic stack of amorphous La₀.₈Ta₀.₂O₁.₇ and 4H-SiC(0001), with two interfaces", "formula": "La24Ta6C120H24O63Si120", "method": "Quenched from the melt with the learned potential PET-MAD, and partly relaxed in r²SCAN with the channel's inner planes held. The barriers use this stack's line-up, HSE06 edges for the channel, and dielectric-dependent PBE0 edges for the vibrating glass. The channel is two mirrored halves, whose backs are capped with hydrogen and face each other across a gap.", "check_against_measurements": {"summary": "Barriers for holes were compared with 18 photoemission values from three groups, mostly of simple oxides on GaN. A change of insulator within one group's values was 0.63 eV off, against 1.03 eV for predicting no change, but among the metal oxides alone it was hardly better than predicting no change. Barriers for electrons failed the same check (1.6 eV off, no better than no change), and oxynitrides, the interface's own dipole and the other properties are unchecked.", "properties": {"barrier for holes": {"bar": "missed, with an error in a change of 0.63 eV, where 0.5 was allowed and predicting no change gives 1.03", "least_change_taken_as_resolved": "0.65 eV"}}, "failed": {"barrier for electrons": "an error in a change of 1.63 eV, against a bar of 0.50 and 1.60 for predicting no change"}}, "known_limit": "Against 12 measured cases on GaN and SiC, ten of this method's conduction edges were within about 0.8 eV, as often high as low. MgO's was about 3 eV too low, and that of an oxide of Al and Ti 1.5 eV too high. So a change in the barrier for electrons between insulators was no better than predicting none.", "caveats": ["By our own rule, a cell is partly crystallised if its cations' strongest Bragg peak is over half a perfect crystal's. Glassy ones have 0.15 to 0.4 of it, and some lie between.", "The hybrid's gaps of these glasses can miss those of real films by about 2 eV either way. Silica's is 9.9 eV against a measured 8.9 (Afanas'ev and Stesmans, 2000), and MgO's barriers on GaN are 2.3 eV for holes and 0.1 for electrons, against a measured 1.2 and 2.8 (Supardan and colleagues, 2019)."], "quench_ps": 13.8, "partly_crystallised": false, "strongest_bragg_peak_of_the_cations": 0.43, "barriers_ev": {"electrons": 0.621, "holes": 1.725}, "r2scan_gap_at_one_k_point_ev": 2.035, "largest_force_left_ev_angstrom": 0.056, "structure_from_learned_potential": {"lattice_angstrom": [[9.228, 5.328, 0.0], [-9.228, 5.328, 0.0], [0.0, 0.0, 45.332]], "sites_fractional": [["Si", 0.0018, 0.5061, 0.6068], ["Si", 0.1763, 0.8373, 0.6049], ["Si", 0.0057, 0.0038, 0.6067], ["Si", 0.1717, 0.3318, 0.605], ["Si", 0.33, 0.6622, 0.6054], ["Si", 0.3349, 0.1678, 0.6025], ["Si", 0.5011, 0.5021, 0.6017], ["Si", 0.6671, 0.8364, 0.6074], ["Si", 0.5064, 0.0133, 0.6053], ["Si", 0.6675, 0.3449, 0.6037], ["Si", 0.8356, 0.6717, 0.6052], ["Si", 0.8361, 0.1753, 0.6064], ["C", 0.1681, 0.6674, 0.5907], ["C", 0.338, 0.0037, 0.5897], ["C", 0.1671, 0.1667, 0.59], ["C", 0.3338, 0.5002, 0.5901], ["C", 0.4999, 0.8365, 0.5929], ["C", 0.4993, 0.336, 0.589], ["C", 0.6688, 0.6719, 0.591], ["C", 0.8353, 0.0036, 0.593], ["C", 0.6721, 0.1764, 0.5907], ["C", 0.8375, 0.5067, 0.5907], ["C", 0.005, 0.8373, 0.5918], ["C", 0.0053, 0.3386, 0.5923], ["Si", 0.1665, 0.6664, 0.5493], ["Si", 0.3341, 0.0001, 0.5487], ["Si", 0.1658, 0.1661, 0.5488], ["Si", 0.3331, 0.4998, 0.5487], ["Si", 0.4999, 0.8341, 0.5502], ["Si", 0.4998, 0.3337, 0.5481], ["Si", 0.6669, 0.6677, 0.5491], ["Si", 0.8335, 0.0005, 0.5503], ["Si", 0.6678, 0.1683, 0.5493], ["Si", 0.8348, 0.5014, 0.5492], ["Si", 0.0009, 0.8342, 0.5497], ["Si", 0.0007, 0.3343, 0.5499], ["C", 0.1667, 0.5, 0.5352], ["C", 0.3333, 0.8333, 0.5352], ["C", 0.1667, 1.0, 0.5352], ["C", 0.3333, 0.3333, 0.5352], ["C", 0.5, 0.6667, 0.5352], ["C", 0.5, 0.1667, 0.5352], ["C", 0.6667, 0.5, 0.5352], ["C", 0.8333, 0.8333, 0.5352], ["C", 0.6667, 1.0, 0.5352], ["C", 0.8333, 0.3333, 0.5352], ["C", 0.0, 0.6667, 0.5352], ["C", 0.0, 0.1667, 0.5352], ["Si", 0.1667, 0.5, 0.4934], ["Si", 0.3333, 0.8333, 0.4934], ["Si", 0.1667, 1.0, 0.4934], ["Si", 0.3333, 0.3333, 0.4934], ["Si", 0.5, 0.6667, 0.4934], ["Si", 0.5, 0.1667, 0.4934], ["Si", 0.6667, 0.5, 0.4934], ["Si", 0.8333, 0.8333, 0.4934], ["Si", 0.6667, 1.0, 0.4934], ["Si", 0.8333, 0.3333, 0.4934], ["Si", 0.0, 0.6667, 0.4934], ["Si", 0.0, 0.1667, 0.4934], ["C", 0.1667, 0.6667, 0.4795], ["C", 0.3333, 0.0, 0.4795], ["C", 0.1667, 0.1667, 0.4795], ["C", 0.3333, 0.5, 0.4795], ["C", 0.5, 0.8333, 0.4795], ["C", 0.5, 0.3333, 0.4795], ["C", 0.6667, 0.6667, 0.4795], ["C", 0.8333, 0.0, 0.4795], ["C", 0.6667, 0.1667, 0.4795], ["C", 0.8333, 0.5, 0.4795], ["C", 0.0, 0.8333, 0.4795], ["C", 0.0, 0.3333, 0.4795], ["Si", 0.1667, 0.6667, 0.4379], ["Si", 0.3333, 0.0, 0.4379], ["Si", 0.1667, 0.1667, 0.4379], ["Si", 0.3333, 0.5, 0.4379], ["Si", 0.5, 0.8333, 0.4379], ["Si", 0.5, 0.3333, 0.4379], ["Si", 0.6667, 0.6667, 0.4379], ["Si", 0.8333, 0.0, 0.4379], ["Si", 0.6667, 0.1667, 0.4379], ["Si", 0.8333, 0.5, 0.4379], ["Si", 0.0, 0.8333, 0.4379], ["Si", 0.0, 0.3333, 0.4379], ["C", 1.0, 0.5, 0.4241], ["C", 0.1667, 0.8333, 0.4241], ["C", 0.0, 0.0, 0.4241], ["C", 0.1667, 0.3333, 0.4241], ["C", 0.3333, 0.6667, 0.4241], ["C", 0.3333, 0.1667, 0.4241], ["C", 0.5, 0.5, 0.4241], ["C", 0.6667, 0.8333, 0.4241], ["C", 0.5, 1.0, 0.4241], ["C", 0.6667, 0.3333, 0.4241], ["C", 0.8333, 0.6667, 0.4241], ["C", 0.8333, 0.1667, 0.4241], ["Si", 1.0, 0.5, 0.3824], ["Si", 0.1667, 0.8333, 0.3824], ["Si", 0.0, 0.0, 0.3824], ["Si", 0.1667, 0.3333, 0.3824], ["Si", 0.3333, 0.6667, 0.3824], ["Si", 0.3333, 0.1667, 0.3824], ["Si", 0.5, 0.5, 0.3824], ["Si", 0.6667, 0.8333, 0.3824], ["Si", 0.5, 1.0, 0.3824], ["Si", 0.6667, 0.3333, 0.3824], ["Si", 0.8333, 0.6667, 0.3824], ["Si", 0.8333, 0.1667, 0.3824], ["C", 0.1667, 0.6667, 0.3684], ["C", 0.3333, 0.0, 0.3684], ["C", 0.1667, 0.1667, 0.3684], ["C", 0.3333, 0.5, 0.3684], ["C", 0.5, 0.8333, 0.3684], ["C", 0.5, 0.3333, 0.3684], ["C", 0.6667, 0.6667, 0.3684], ["C", 0.8333, 0.0, 0.3684], ["C", 0.6667, 0.1667, 0.3684], ["C", 0.8333, 0.5, 0.3684], ["C", 0.0, 0.8333, 0.3684], ["C", 0.0, 0.3333, 0.3684], ["H", 0.1667, 0.6667, 0.3448], ["H", 0.3333, 0.0, 0.3448], ["H", 0.1667, 0.1667, 0.3448], ["H", 0.3333, 0.5, 0.3448], ["H", 0.5, 0.8333, 0.3448], ["H", 0.5, 0.3333, 0.3448], ["H", 0.6667, 0.6667, 0.3448], ["H", 0.8333, 0.0, 0.3448], ["H", 0.6667, 0.1667, 0.3448], ["H", 0.8333, 0.5, 0.3448], ["H", 0.0, 0.8333, 0.3448], ["H", 0.0, 0.3333, 0.3448], ["Si", 0.9931, 0.4953, 0.0027], ["Si", 0.1611, 0.8271, 0.0016], ["Si", 0.0028, 0.9978, 0.9989], ["Si", 0.1612, 0.3302, 0.9992], ["Si", 0.3322, 0.6618, 0.0009], ["Si", 0.3327, 0.1708, 0.9983], ["Si", 0.504, 0.5003, 0.0012], ["Si", 0.6668, 0.8311, 0.9992], ["Si", 0.4961, 0.9973, 0.9978], ["Si", 0.663, 0.3304, 0.9999], ["Si", 0.8304, 0.6654, 0.0008], ["Si", 0.8315, 0.1667, 0.9985], ["C", 0.1655, 0.6626, 0.0143], ["C", 0.3296, 0.9991, 0.0121], ["C", 0.1654, 0.1663, 0.0132], ["C", 0.3321, 0.4961, 0.0132], ["C", 0.4985, 0.8312, 0.0126], ["C", 0.4983, 0.3316, 0.014], ["C", 0.6665, 0.6675, 0.0148], ["C", 0.8341, 0.9994, 0.0121], ["C", 0.6634, 0.1629, 0.013], ["C", 0.8291, 0.4983, 0.0145], ["C", 0.998, 0.8311, 0.0142], ["C", 0.997, 0.3308, 0.0141], ["Si", 0.1669, 0.6662, 0.0561], ["Si", 0.333, 0.0006, 0.0549], ["Si", 0.1665, 0.1667, 0.0551], ["Si", 0.333, 0.4991, 0.0555], ["Si", 0.5001, 0.8333, 0.0551], ["Si", 0.4994, 0.3326, 0.0556], ["Si", 0.6667, 0.6671, 0.056], ["Si", 0.8336, 0.0001, 0.0548], ["Si", 0.666, 0.1657, 0.055], ["Si", 0.8321, 0.4995, 0.056], ["Si", 0.9996, 0.8334, 0.0558], ["Si", 0.9992, 0.3322, 0.0557], ["C", 0.1667, 0.5, 0.0693], ["C", 0.3333, 0.8333, 0.0693], ["C", 0.1667, 1.0, 0.0693], ["C", 0.3333, 0.3333, 0.0693], ["C", 0.5, 0.6667, 0.0693], ["C", 0.5, 0.1667, 0.0693], ["C", 0.6667, 0.5, 0.0693], ["C", 0.8333, 0.8333, 0.0693], ["C", 0.6667, 1.0, 0.0693], ["C", 0.8333, 0.3333, 0.0693], ["C", 0.0, 0.6667, 0.0693], ["C", 0.0, 0.1667, 0.0693], ["Si", 0.1667, 0.5, 0.1111], ["Si", 0.3333, 0.8333, 0.1111], ["Si", 0.1667, 1.0, 0.1111], ["Si", 0.3333, 0.3333, 0.1111], ["Si", 0.5, 0.6667, 0.1111], ["Si", 0.5, 0.1667, 0.1111], ["Si", 0.6667, 0.5, 0.1111], ["Si", 0.8333, 0.8333, 0.1111], ["Si", 0.6667, 1.0, 0.1111], ["Si", 0.8333, 0.3333, 0.1111], ["Si", 0.0, 0.6667, 0.1111], ["Si", 0.0, 0.1667, 0.1111], ["C", 0.1667, 0.6667, 0.125], ["C", 0.3333, 0.0, 0.125], ["C", 0.1667, 0.1667, 0.125], ["C", 0.3333, 0.5, 0.125], ["C", 0.5, 0.8333, 0.125], ["C", 0.5, 0.3333, 0.125], ["C", 0.6667, 0.6667, 0.125], ["C", 0.8333, 0.0, 0.125], ["C", 0.6667, 0.1667, 0.125], ["C", 0.8333, 0.5, 0.125], ["C", 0.0, 0.8333, 0.125], ["C", 0.0, 0.3333, 0.125], ["Si", 0.1667, 0.6667, 0.1666], ["Si", 0.3333, 0.0, 0.1666], ["Si", 0.1667, 0.1667, 0.1666], ["Si", 0.3333, 0.5, 0.1666], ["Si", 0.5, 0.8333, 0.1666], ["Si", 0.5, 0.3333, 0.1666], ["Si", 0.6667, 0.6667, 0.1666], ["Si", 0.8333, 0.0, 0.1666], ["Si", 0.6667, 0.1667, 0.1666], ["Si", 0.8333, 0.5, 0.1666], ["Si", 0.0, 0.8333, 0.1666], ["Si", 0.0, 0.3333, 0.1666], ["C", 1.0, 0.5, 0.1804], ["C", 0.1667, 0.8333, 0.1804], ["C", 0.0, 0.0, 0.1804], ["C", 0.1667, 0.3333, 0.1804], ["C", 0.3333, 0.6667, 0.1804], ["C", 0.3333, 0.1667, 0.1804], ["C", 0.5, 0.5, 0.1804], ["C", 0.6667, 0.8333, 0.1804], ["C", 0.5, 1.0, 0.1804], ["C", 0.6667, 0.3333, 0.1804], ["C", 0.8333, 0.6667, 0.1804], ["C", 0.8333, 0.1667, 0.1804], ["Si", 1.0, 0.5, 0.2222], ["Si", 0.1667, 0.8333, 0.2222], ["Si", 0.0, 0.0, 0.2222], ["Si", 0.1667, 0.3333, 0.2222], ["Si", 0.3333, 0.6667, 0.2222], ["Si", 0.3333, 0.1667, 0.2222], ["Si", 0.5, 0.5, 0.2222], ["Si", 0.6667, 0.8333, 0.2222], ["Si", 0.5, 1.0, 0.2222], ["Si", 0.6667, 0.3333, 0.2222], ["Si", 0.8333, 0.6667, 0.2222], ["Si", 0.8333, 0.1667, 0.2222], ["C", 0.1667, 0.6667, 0.2361], ["C", 0.3333, 0.0, 0.2361], ["C", 0.1667, 0.1667, 0.2361], ["C", 0.3333, 0.5, 0.2361], ["C", 0.5, 0.8333, 0.2361], ["C", 0.5, 0.3333, 0.2361], ["C", 0.6667, 0.6667, 0.2361], ["C", 0.8333, 0.0, 0.2361], ["C", 0.6667, 0.1667, 0.2361], ["C", 0.8333, 0.5, 0.2361], ["C", 0.0, 0.8333, 0.2361], ["C", 0.0, 0.3333, 0.2361], ["H", 0.1667, 0.6667, 0.2597], ["H", 0.3333, 0.0, 0.2597], ["H", 0.1667, 0.1667, 0.2597], ["H", 0.3333, 0.5, 0.2597], ["H", 0.5, 0.8333, 0.2597], ["H", 0.5, 0.3333, 0.2597], ["H", 0.6667, 0.6667, 0.2597], ["H", 0.8333, 0.0, 0.2597], ["H", 0.6667, 0.1667, 0.2597], ["H", 0.8333, 0.5, 0.2597], ["H", 0.0, 0.8333, 0.2597], ["H", 0.0, 0.3333, 0.2597], ["O", 0.7423, 0.4628, 0.7715], ["O", 0.201, 0.5339, 0.8455], ["O", 0.5164, 0.9366, 0.8665], ["O", 0.4033, 0.3378, 0.6878], ["O", 0.0007, 0.5135, 0.6429], ["O", 0.81, 0.7811, 0.7686], ["O", 0.5208, 0.5109, 0.9651], ["La", 0.1021, 0.0643, 0.8514], ["O", 0.4936, 0.1996, 0.7987], ["O", 0.253, 0.8204, 0.7754], ["O", 0.5045, 0.6843, 0.7025], ["La", 0.7292, 0.1357, 0.7461], ["O", 0.532, 0.2158, 0.7365], ["O", 0.7189, 0.0714, 0.8229], ["La", 0.793, 0.3444, 0.9266], ["La", 0.0354, 0.7774, 0.7975], ["O", 0.8402, 0.1791, 0.9626], ["O", 0.6555, 0.3732, 0.6382], ["Ta", 0.1541, 0.6429, 0.9432], ["La", 0.9387, 0.5108, 0.7367], ["La", 0.4493, 0.8398, 0.6705], ["La", 0.123, 0.2702, 0.7538], ["O", 0.1874, 0.3218, 0.641], ["La", 0.4401, 0.954, 0.8097], ["O", 0.708, 0.5262, 0.9113], ["La", 0.8512, 0.0359, 0.6776], ["Ta", 0.93, 0.8891, 0.7383], ["O", 0.0636, 0.8544, 0.8866], ["O", 0.7864, 0.8194, 0.9107], ["O", 0.2749, 0.8012, 0.9165], ["O", 0.2775, 0.7818, 0.7082], ["O", 0.6645, 0.3337, 0.9643], ["O", 0.4996, 0.6214, 0.9161], ["O", 0.8937, 0.0523, 0.7367], ["O", 0.3336, 0.1865, 0.962], ["La", 0.6839, 0.2657, 0.6767], ["O", 0.1884, 0.0209, 0.6928], ["O", 0.6633, 0.832, 0.6437], ["O", 0.0216, 0.0142, 0.643], ["O", 0.1002, 0.2254, 0.6944], ["La", 0.3733, 0.4917, 0.8246], ["Ta", 0.5455, 0.3329, 0.7686], ["O", 0.7123, 0.0907, 0.9099], ["O", 0.559, 0.9369, 0.7668], ["O", 0.4843, 0.9846, 0.9621], ["O", 0.4438, 0.6923, 0.7992], ["O", 0.1394, 0.7962, 0.9648], ["O", 0.0189, 0.9934, 0.9628], ["O", 0.837, 0.1892, 0.6424], ["O", 0.9897, 0.5001, 0.966], ["La", 0.1841, 0.7272, 0.8661], ["O", 0.6666, 0.8217, 0.9627], ["O", 0.0602, 0.5302, 0.9104], ["O", 0.7765, 0.2888, 0.8662], ["O", 0.8503, 0.8285, 0.6994], ["O", 0.3165, 0.6338, 0.6409], ["La", 0.5221, 0.8622, 0.9245], ["O", 0.1721, 0.1648, 0.9035], ["O", 0.8955, 0.0892, 0.8697], ["O", 0.919, 0.8686, 0.8293], ["O", 0.1367, 0.2653, 0.8162], ["O", 0.1548, 0.3315, 0.963], ["La", 0.92, 0.072, 0.9263], ["O", 0.6436, 0.0387, 0.6991], ["La", 0.2899, 0.9706, 0.7341], ["O", 0.8203, 0.6681, 0.9648], ["Ta", 0.237, 0.1927, 0.6711], ["La", 0.2023, 0.9851, 0.9288], ["O", 0.4145, 0.404, 0.7706], ["O", 0.8293, 0.6805, 0.6409], ["La", 0.6225, 0.5855, 0.6763], ["La", 0.6967, 0.8359, 0.8071], ["Ta", 0.6803, 0.6561, 0.9354], ["O", 0.1109, 0.0222, 0.7583], ["O", 0.5205, 0.0401, 0.6406], ["La", 0.3917, 0.6934, 0.7452], ["O", 0.9453, 0.3261, 0.7738], ["O", 0.1964, 0.8376, 0.6402], ["O", 0.8912, 0.3241, 0.7058], ["O", 0.0225, 0.77, 0.7336], ["La", 0.8169, 0.6752, 0.8665], ["La", 0.9784, 0.3626, 0.8249], ["La", 0.3305, 0.3797, 0.9308], ["O", 0.3149, 0.6466, 0.9629], ["La", 0.1286, 0.4501, 0.677], ["O", 0.1743, 0.4871, 0.7325], ["La", 0.0185, 0.7619, 0.6739], ["Ta", 0.7189, 0.0936, 0.8654], ["O", 0.2198, 0.9202, 0.8316], ["O", 0.9724, 0.6117, 0.8365], ["O", 0.7887, 0.5204, 0.6986], ["O", 0.623, 0.639, 0.8383], ["O", 0.334, 0.1683, 0.638]]}, "structure_after_r2scan": {"lattice_angstrom": [[9.228, 5.328, 0.0], [-9.228, 5.328, 0.0], [0.0, 0.0, 45.332]], "sites_fractional": [["Si", 0.0023, 0.505, 0.6068], ["Si", 0.176, 0.8365, 0.6047], ["Si", 0.0059, 0.0035, 0.607], ["Si", 0.1695, 0.3298, 0.6047], ["Si", 0.3311, 0.6639, 0.6052], ["Si", 0.3329, 0.1657, 0.6022], ["Si", 0.5006, 0.5006, 0.5958], ["Si", 0.6663, 0.8373, 0.6076], ["Si", 0.5056, 0.0127, 0.6052], ["Si", 0.6678, 0.3449, 0.6039], ["Si", 0.8378, 0.671, 0.6056], ["Si", 0.8356, 0.1748, 0.6065], ["C", 0.1682, 0.6667, 0.5907], ["C", 0.3375, 0.0031, 0.5896], ["C", 0.1666, 0.1662, 0.5899], ["C", 0.3331, 0.4996, 0.5901], ["C", 0.5002, 0.8366, 0.5927], ["C", 0.4986, 0.3338, 0.5886], ["C", 0.6684, 0.6706, 0.5917], ["C", 0.8351, 0.003, 0.5933], ["C", 0.6716, 0.1764, 0.5909], ["C", 0.8377, 0.5059, 0.5908], ["C", 0.0047, 0.837, 0.5919], ["C", 0.0047, 0.3376, 0.5922], ["Si", 0.1666, 0.6666, 0.5494], ["Si", 0.3337, 0.9998, 0.5488], ["Si", 0.1653, 0.1655, 0.5489], ["Si", 0.3322, 0.4996, 0.548], ["Si", 0.4999, 0.8346, 0.5502], ["Si", 0.4995, 0.3325, 0.5474], ["Si", 0.6676, 0.6681, 0.5486], ["Si", 0.8335, 0.0008, 0.5505], ["Si", 0.6681, 0.1686, 0.5494], ["Si", 0.8354, 0.5012, 0.5494], ["Si", 0.0013, 0.834, 0.5499], ["Si", 0.0004, 0.3338, 0.55], ["C", 0.1667, 0.5, 0.5352], ["C", 0.3333, 0.8333, 0.5352], ["C", 0.1667, 1.0, 0.5352], ["C", 0.3333, 0.3333, 0.5352], ["C", 0.5, 0.6667, 0.5352], ["C", 0.5, 0.1667, 0.5352], ["C", 0.6667, 0.5, 0.5352], ["C", 0.8333, 0.8333, 0.5352], ["C", 0.6667, 1.0, 0.5352], ["C", 0.8333, 0.3333, 0.5352], ["C", 0.0, 0.6667, 0.5352], ["C", 0.0, 0.1667, 0.5352], ["Si", 0.1667, 0.5, 0.4934], ["Si", 0.3333, 0.8333, 0.4934], ["Si", 0.1667, 1.0, 0.4934], ["Si", 0.3333, 0.3333, 0.4934], ["Si", 0.5, 0.6667, 0.4934], ["Si", 0.5, 0.1667, 0.4934], ["Si", 0.6667, 0.5, 0.4934], ["Si", 0.8333, 0.8333, 0.4934], ["Si", 0.6667, 1.0, 0.4934], ["Si", 0.8333, 0.3333, 0.4934], ["Si", 0.0, 0.6667, 0.4934], ["Si", 0.0, 0.1667, 0.4934], ["C", 0.1667, 0.6667, 0.4795], ["C", 0.3333, 0.0, 0.4795], ["C", 0.1667, 0.1667, 0.4795], ["C", 0.3333, 0.5, 0.4795], ["C", 0.5, 0.8333, 0.4795], ["C", 0.5, 0.3333, 0.4795], ["C", 0.6667, 0.6667, 0.4795], ["C", 0.8333, 0.0, 0.4795], ["C", 0.6667, 0.1667, 0.4795], ["C", 0.8333, 0.5, 0.4795], ["C", 0.0, 0.8333, 0.4795], ["C", 0.0, 0.3333, 0.4795], ["Si", 0.1667, 0.6667, 0.4379], ["Si", 0.3333, 0.0, 0.4379], ["Si", 0.1667, 0.1667, 0.4379], ["Si", 0.3333, 0.5, 0.4379], ["Si", 0.5, 0.8333, 0.4379], ["Si", 0.5, 0.3333, 0.4379], ["Si", 0.6667, 0.6667, 0.4379], ["Si", 0.8333, 0.0, 0.4379], ["Si", 0.6667, 0.1667, 0.4379], ["Si", 0.8333, 0.5, 0.4379], ["Si", 0.0, 0.8333, 0.4379], ["Si", 0.0, 0.3333, 0.4379], ["C", 1.0, 0.5, 0.4241], ["C", 0.1667, 0.8333, 0.4241], ["C", 0.0, 0.0, 0.4241], ["C", 0.1667, 0.3333, 0.4241], ["C", 0.3333, 0.6667, 0.4241], ["C", 0.3333, 0.1667, 0.4241], ["C", 0.5, 0.5, 0.4241], ["C", 0.6667, 0.8333, 0.4241], ["C", 0.5, 1.0, 0.4241], ["C", 0.6667, 0.3333, 0.4241], ["C", 0.8333, 0.6667, 0.4241], ["C", 0.8333, 0.1667, 0.4241], ["Si", 1.0, 0.5, 0.3824], ["Si", 0.1667, 0.8333, 0.3824], ["Si", 0.0, 0.0, 0.3824], ["Si", 0.1667, 0.3333, 0.3824], ["Si", 0.3333, 0.6667, 0.3824], ["Si", 0.3333, 0.1667, 0.3824], ["Si", 0.5, 0.5, 0.3824], ["Si", 0.6667, 0.8333, 0.3824], ["Si", 0.5, 1.0, 0.3824], ["Si", 0.6667, 0.3333, 0.3824], ["Si", 0.8333, 0.6667, 0.3824], ["Si", 0.8333, 0.1667, 0.3824], ["C", 0.1667, 0.6667, 0.3684], ["C", 0.3333, 0.0, 0.3684], ["C", 0.1667, 0.1667, 0.3684], ["C", 0.3333, 0.5, 0.3684], ["C", 0.5, 0.8333, 0.3684], ["C", 0.5, 0.3333, 0.3684], ["C", 0.6667, 0.6667, 0.3684], ["C", 0.8333, 0.0, 0.3684], ["C", 0.6667, 0.1667, 0.3684], ["C", 0.8333, 0.5, 0.3684], ["C", 0.0, 0.8333, 0.3684], ["C", 0.0, 0.3333, 0.3684], ["H", 0.1667, 0.6667, 0.3448], ["H", 0.3333, 0.0, 0.3448], ["H", 0.1667, 0.1667, 0.3448], ["H", 0.3333, 0.5, 0.3448], ["H", 0.5, 0.8333, 0.3448], ["H", 0.5, 0.3333, 0.3448], ["H", 0.6667, 0.6667, 0.3448], ["H", 0.8333, 0.0, 0.3448], ["H", 0.6667, 0.1667, 0.3448], ["H", 0.8333, 0.5, 0.3448], ["H", 0.0, 0.8333, 0.3448], ["H", 0.0, 0.3333, 0.3448], ["Si", 0.992, 0.4936, 0.0027], ["Si", 0.1595, 0.8251, 0.0017], ["Si", 0.0017, 0.9966, 0.999], ["Si", 0.1607, 0.3293, 0.9994], ["Si", 0.3312, 0.6605, 0.001], ["Si", 0.3318, 0.1689, 0.9985], ["Si", 0.5027, 0.4985, 0.0015], ["Si", 0.6657, 0.8296, 0.9991], ["Si", 0.4953, 0.9962, 0.9976], ["Si", 0.6626, 0.3289, 0.9998], ["Si", 0.8293, 0.6638, 0.0009], ["Si", 0.8311, 0.1649, 0.9982], ["C", 0.1645, 0.6613, 0.0145], ["C", 0.3286, 0.9973, 0.0121], ["C", 0.1646, 0.165, 0.0133], ["C", 0.3315, 0.4955, 0.0135], ["C", 0.4978, 0.8301, 0.0126], ["C", 0.4979, 0.3301, 0.0141], ["C", 0.6654, 0.6662, 0.0149], ["C", 0.8331, 0.9979, 0.0121], ["C", 0.663, 0.1616, 0.0129], ["C", 0.8285, 0.4972, 0.0146], ["C", 0.997, 0.8298, 0.0143], ["C", 0.9961, 0.3295, 0.0141], ["Si", 0.1666, 0.6658, 0.0561], ["Si", 0.3327, 0.0001, 0.0548], ["Si", 0.1663, 0.1664, 0.0551], ["Si", 0.3329, 0.499, 0.0555], ["Si", 0.5, 0.833, 0.055], ["Si", 0.4994, 0.3323, 0.0555], ["Si", 0.6666, 0.6669, 0.0559], ["Si", 0.8334, 0.9998, 0.0546], ["Si", 0.6659, 0.1654, 0.0548], ["Si", 0.8319, 0.4993, 0.0559], ["Si", 0.9993, 0.8331, 0.0557], ["Si", 0.9989, 0.3319, 0.0556], ["C", 0.1667, 0.5, 0.0693], ["C", 0.3333, 0.8333, 0.0693], ["C", 0.1667, 1.0, 0.0693], ["C", 0.3333, 0.3333, 0.0693], ["C", 0.5, 0.6667, 0.0693], ["C", 0.5, 0.1667, 0.0693], ["C", 0.6667, 0.5, 0.0693], ["C", 0.8333, 0.8333, 0.0693], ["C", 0.6667, 1.0, 0.0693], ["C", 0.8333, 0.3333, 0.0693], ["C", 0.0, 0.6667, 0.0693], ["C", 0.0, 0.1667, 0.0693], ["Si", 0.1667, 0.5, 0.1111], ["Si", 0.3333, 0.8333, 0.1111], ["Si", 0.1667, 1.0, 0.1111], ["Si", 0.3333, 0.3333, 0.1111], ["Si", 0.5, 0.6667, 0.1111], ["Si", 0.5, 0.1667, 0.1111], ["Si", 0.6667, 0.5, 0.1111], ["Si", 0.8333, 0.8333, 0.1111], ["Si", 0.6667, 1.0, 0.1111], ["Si", 0.8333, 0.3333, 0.1111], ["Si", 0.0, 0.6667, 0.1111], ["Si", 0.0, 0.1667, 0.1111], ["C", 0.1667, 0.6667, 0.125], ["C", 0.3333, 0.0, 0.125], ["C", 0.1667, 0.1667, 0.125], ["C", 0.3333, 0.5, 0.125], ["C", 0.5, 0.8333, 0.125], ["C", 0.5, 0.3333, 0.125], ["C", 0.6667, 0.6667, 0.125], ["C", 0.8333, 0.0, 0.125], ["C", 0.6667, 0.1667, 0.125], ["C", 0.8333, 0.5, 0.125], ["C", 0.0, 0.8333, 0.125], ["C", 0.0, 0.3333, 0.125], ["Si", 0.1667, 0.6667, 0.1666], ["Si", 0.3333, 0.0, 0.1666], ["Si", 0.1667, 0.1667, 0.1666], ["Si", 0.3333, 0.5, 0.1666], ["Si", 0.5, 0.8333, 0.1666], ["Si", 0.5, 0.3333, 0.1666], ["Si", 0.6667, 0.6667, 0.1666], ["Si", 0.8333, 0.0, 0.1666], ["Si", 0.6667, 0.1667, 0.1666], ["Si", 0.8333, 0.5, 0.1666], ["Si", 0.0, 0.8333, 0.1666], ["Si", 0.0, 0.3333, 0.1666], ["C", 1.0, 0.5, 0.1804], ["C", 0.1667, 0.8333, 0.1804], ["C", 0.0, 0.0, 0.1804], ["C", 0.1667, 0.3333, 0.1804], ["C", 0.3333, 0.6667, 0.1804], ["C", 0.3333, 0.1667, 0.1804], ["C", 0.5, 0.5, 0.1804], ["C", 0.6667, 0.8333, 0.1804], ["C", 0.5, 1.0, 0.1804], ["C", 0.6667, 0.3333, 0.1804], ["C", 0.8333, 0.6667, 0.1804], ["C", 0.8333, 0.1667, 0.1804], ["Si", 1.0, 0.5, 0.2222], ["Si", 0.1667, 0.8333, 0.2222], ["Si", 0.0, 0.0, 0.2222], ["Si", 0.1667, 0.3333, 0.2222], ["Si", 0.3333, 0.6667, 0.2222], ["Si", 0.3333, 0.1667, 0.2222], ["Si", 0.5, 0.5, 0.2222], ["Si", 0.6667, 0.8333, 0.2222], ["Si", 0.5, 1.0, 0.2222], ["Si", 0.6667, 0.3333, 0.2222], ["Si", 0.8333, 0.6667, 0.2222], ["Si", 0.8333, 0.1667, 0.2222], ["C", 0.1667, 0.6667, 0.2361], ["C", 0.3333, 0.0, 0.2361], ["C", 0.1667, 0.1667, 0.2361], ["C", 0.3333, 0.5, 0.2361], ["C", 0.5, 0.8333, 0.2361], ["C", 0.5, 0.3333, 0.2361], ["C", 0.6667, 0.6667, 0.2361], ["C", 0.8333, 0.0, 0.2361], ["C", 0.6667, 0.1667, 0.2361], ["C", 0.8333, 0.5, 0.2361], ["C", 0.0, 0.8333, 0.2361], ["C", 0.0, 0.3333, 0.2361], ["H", 0.1667, 0.6667, 0.2597], ["H", 0.3333, 0.0, 0.2597], ["H", 0.1667, 0.1667, 0.2597], ["H", 0.3333, 0.5, 0.2597], ["H", 0.5, 0.8333, 0.2597], ["H", 0.5, 0.3333, 0.2597], ["H", 0.6667, 0.6667, 0.2597], ["H", 0.8333, 0.0, 0.2597], ["H", 0.6667, 0.1667, 0.2597], ["H", 0.8333, 0.5, 0.2597], ["H", 0.0, 0.8333, 0.2597], ["H", 0.0, 0.3333, 0.2597], ["O", 0.735, 0.4383, 0.7698], ["O", 0.2112, 0.5471, 0.841], ["O", 0.5067, 0.9262, 0.8675], ["O", 0.4012, 0.3497, 0.6852], ["O", 0.0025, 0.5112, 0.643], ["O", 0.8052, 0.7722, 0.7705], ["O", 0.5186, 0.5076, 0.9655], ["La", 0.1062, 0.0564, 0.8517], ["O", 0.4757, 0.1733, 0.7924], ["O", 0.219, 0.7703, 0.7759], ["O", 0.5043, 0.6855, 0.7023], ["La", 0.7153, 0.1297, 0.746], ["O", 0.5205, 0.216, 0.7315], ["O", 0.6953, 0.0539, 0.8209], ["La", 0.7935, 0.336, 0.9275], ["La", 0.0206, 0.7532, 0.798], ["O", 0.8397, 0.1738, 0.9622], ["O", 0.6497, 0.375, 0.6381], ["Ta", 0.1522, 0.6397, 0.9433], ["La", 0.9475, 0.509, 0.7371], ["La", 0.4458, 0.8403, 0.6707], ["La", 0.1125, 0.2586, 0.7515], ["O", 0.186, 0.3221, 0.6408], ["La", 0.4249, 0.9298, 0.8071], ["O", 0.7013, 0.5157, 0.9122], ["La", 0.8498, 0.0349, 0.6779], ["Ta", 0.9225, 0.8811, 0.7397], ["O", 0.0667, 0.8519, 0.8875], ["O", 0.7843, 0.8111, 0.911], ["O", 0.2743, 0.7968, 0.9169], ["O", 0.2463, 0.7544, 0.7045], ["O", 0.6637, 0.3301, 0.9643], ["O", 0.4955, 0.6164, 0.9169], ["O", 0.8779, 0.0404, 0.7387], ["O", 0.3322, 0.1825, 0.9622], ["La", 0.687, 0.2672, 0.6761], ["O", 0.206, 0.0267, 0.6927], ["O", 0.661, 0.8305, 0.6439], ["O", 0.0246, 0.0166, 0.6433], ["O", 0.0964, 0.2185, 0.6945], ["La", 0.3776, 0.4933, 0.8218], ["Ta", 0.5359, 0.3215, 0.7654], ["O", 0.7124, 0.086, 0.9089], ["O", 0.4955, 0.9394, 0.7569], ["O", 0.4824, 0.9828, 0.9619], ["O", 0.4669, 0.7113, 0.7973], ["O", 0.1359, 0.7914, 0.965], ["O", 0.0167, 0.9912, 0.9629], ["O", 0.8365, 0.1888, 0.6425], ["O", 0.9878, 0.4958, 0.966], ["La", 0.1877, 0.7257, 0.8662], ["O", 0.6653, 0.819, 0.9626], ["O", 0.0563, 0.5276, 0.9104], ["O", 0.7726, 0.2787, 0.8648], ["O", 0.8506, 0.8279, 0.6999], ["O", 0.322, 0.6342, 0.6406], ["La", 0.5201, 0.8575, 0.9248], ["O", 0.1691, 0.1594, 0.9033], ["O", 0.8772, 0.0643, 0.8665], ["O", 0.92, 0.8539, 0.8312], ["O", 0.1432, 0.2627, 0.821], ["O", 0.1561, 0.3322, 0.9633], ["La", 0.9159, 0.0614, 0.9256], ["O", 0.6425, 0.0382, 0.6984], ["La", 0.2837, 0.9512, 0.7354], ["O", 0.8192, 0.6657, 0.9649], ["Ta", 0.2375, 0.1916, 0.6707], ["La", 0.2014, 0.9811, 0.9297], ["O", 0.4109, 0.4019, 0.7698], ["O", 0.8322, 0.6814, 0.6412], ["La", 0.6324, 0.5901, 0.6779], ["La", 0.7103, 0.8346, 0.8115], ["Ta", 0.6763, 0.6488, 0.9358], ["O", 0.1062, 0.0183, 0.7574], ["O", 0.5196, 0.0378, 0.6405], ["La", 0.3894, 0.6806, 0.7447], ["O", 0.9489, 0.3204, 0.7753], ["O", 0.1976, 0.837, 0.6399], ["O", 0.8869, 0.314, 0.7077], ["O", 0.0157, 0.7644, 0.7343], ["La", 0.818, 0.6629, 0.8682], ["La", 0.9814, 0.3591, 0.8258], ["La", 0.3287, 0.3732, 0.9314], ["O", 0.3134, 0.6457, 0.963], ["La", 0.1355, 0.4538, 0.6766], ["O", 0.174, 0.4798, 0.7316], ["La", 0.0258, 0.7638, 0.6746], ["Ta", 0.7077, 0.0817, 0.8642], ["O", 0.2159, 0.9086, 0.8308], ["O", 0.9666, 0.5975, 0.8385], ["O", 0.7928, 0.5201, 0.6982], ["O", 0.6196, 0.6277, 0.8401], ["O", 0.335, 0.1689, 0.6377]]}, "definitions": "The barrier for holes is the channel's valence edge less the insulator's, and that for electrons is the insulator's conduction edge less the channel's. By our own rule, the glass's valence edge passes over one filled level for every 20 anions, which in oxides usually puts it 0.2 to 0.7 eV under the highest, and with nitrogen can put it further. Its conduction edge passes over up to as many empty levels that are spread over fewer than ten atoms.", "run_times": ["r²SCAN and HSE06 on the channel's crystal (8 atoms): 8 s on 16 vCPUs (Intel Xeon).", "melt, quench and vibrations of the glass with PET-MAD, 6 runs (92 atoms): 777 to 932 s each on 4 vCPUs (Intel Xeon).", "r²SCAN relaxation of the glass in the DFT code, 6 runs (92 atoms): 192 to 1,017 s each on 16 vCPUs (AMD EPYC, Intel Xeon).", "levels of the glass in the DFT code, once with HSE06 and twice with dielectric-dependent PBE0, 6 runs (92 atoms): 218 to 322 s each on 16 vCPUs (AMD EPYC).", "melt and quench of the insulator on the channel with PET-MAD, 10 runs (261 atoms): 638 to 2,493 s each on 16 vCPUs (AMD EPYC, Intel Xeon).", "r²SCAN relaxation of the stack in the DFT code, 10 runs (357 atoms): 313 to 777 s each on 16 vCPUs (AMD EPYC, Intel Xeon)."]}